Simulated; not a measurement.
{"formula": "Na2PrHoSe4", "space_group": "P2/m", "property": "relaxed structure and formation energy", "method": {"name": "r²SCAN+rVV10", "program": "our DFT code"}, "notes": ["A learned potential took the relaxation's first steps, and DFT finished it. No distortion of lower symmetry was looked for, except any that an order of spins or orbitals brings, so the crystal may be unstable against one.", "The hull is built from a list of measured and predicted phases of these elements, in the same method. Most of those were relaxed by a learned potential and then loosely by DFT, which in a few left the potential's cell as it was.", "A label such as Na1 counts that element's sites, in the structure's order.", "The formation energy is relative to bcc Na, double hcp Pr, hcp Ho (taken without spin, though weak 5d moments would lower that metal by about 20 meV per atom in r²SCAN with 4f frozen) and trigonal Se.", "Our list of phases has no other structure of this formula, so none was compared.", "Pr and Ho are calculated as trivalent, with their 4f electrons held in the core, so those moments and levels are left out. Their PAW files are pslibrary's, regenerated with an added f projector that was set by agreement with VASP.", "Holding 4f in the core leaves false steps in formation energy from one lanthanide to the next. The energy above the hull mostly cancels these steps. A frozen 4f shell overstates the lanthanides' contraction. In our r²SCAN tests against measured cells, insulators' volumes were typically 2% too large with Pr or Nd and 1 to 2% too small with Dy to Tm, against 0.5% too large with Y, La or Lu.", "The gap in r²SCAN+rVV10 is usually too narrow, but the 4f levels that are left out, above all Pr's and Tb's, can really lie inside a wide gap, and make the real one narrower still."], "values": {"formation_energy_eV_per_atom": -1.962, "energy_above_hull_meV_per_atom": 9, "band_gap_eV": 2.08, "gap_is_direct": true, "least_direct_gap_eV": 2.08, "density_g_per_cm3": 5.32, "volume_Å3_per_atom": 26.07, "magnetic_order_without_4f_moments": "none", "dimensions_of_bonding": 3, "is_polar": false, "nearest_neighbours_Å": {"Ho–Se": 2.86, "Pr–Se": 2.96, "Na–Se": 2.97}, "neighbours": {"Na1": "6 Se (4 at 3.06 and 2 at 3.07 Å) [NaSe₆ octahedron, angles 86 to 94°]", "Na2": "6 Se (2 at 2.97 and 4 at 2.98 Å) [NaSe₆ octahedron, angles 86 to 94°]", "Pr": "6 Se at 2.96 Å [PrSe₆ octahedron, angles 86 to 94°]", "Ho": "6 Se (2 at 2.86 and 4 at 2.87 Å) [HoSe₆ octahedron, angles 87 to 93°]", "Se1": "1 Ho at 2.86 Å, 2 Pr at 2.96 Å and 3 Na (2 at 2.98 and 1 at 3.07 Å)", "Se2": "2 Ho at 2.87 Å, 1 Pr at 2.96 Å and 3 Na (1 at 2.97 and 2 at 3.06 Å)"}, "lowest_mixture_of_other_formulas": [{"formula": "NaHoSe2", "space_group": "R-3m", "share_of_atoms": 0.5, "formation_energy_eV_per_atom": -1.994, "structure_is_from": "the Materials Project"}, {"formula": "NaPrSe2", "space_group": "R-3m", "share_of_atoms": 0.5, "formation_energy_eV_per_atom": -1.947, "structure_is_from": "the Materials Project"}], "energy_above_that_mixture_meV_per_atom": 9}, "structure": {"cell": {"a": 7.254, "b": 4.181, "c": 7.288, "beta": 109.34}, "sites": [["Na", "1a", 0, 0, 0], ["Na", "1e", 0.5, 0.5, 0], ["Pr", "1f", 0, 0.5, 0.5], ["Ho", "1g", 0.5, 0, 0.5], ["Se", "2m", 0.2572, 0, 0.7394], ["Se", "2n", 0.2653, 0.5, 0.266]], "relaxed_in": "r²SCAN+rVV10", "before_relaxation": {"source": "a calculated one from the Alexandria database", "space_group": "P2/m", "cell": {"a": 7.317, "b": 4.223, "c": 7.432, "beta": 109.16}, "sites": [["Na", "1a", 0, 0, 0], ["Na", "1e", 0.5, 0.5, 0], ["Pr", "1f", 0, 0.5, 0.5], ["Ho", "1g", 0.5, 0, 0.5], ["Se", "2m", 0.2551, 0, 0.7352], ["Se", "2n", 0.2659, 0.5, 0.2696]]}}, "notes_on_the_results": {"notes": ["Through its 6 Se, Na1 shares edges with 6 Na, 4 Pr and 2 Ho, and corners with 6 Ho. Through its 6 Se, Na2 shares edges with 6 Na, 2 Pr and 4 Ho, and corners with 6 Pr. Through its 6 Se, Pr shares edges with 6 Na, 2 Pr and 4 Ho, and corners with 6 Na. Through its 6 Se, Ho shares edges with 6 Na, 4 Pr and 2 Ho, and corners with 6 Na.", "No moments survive from a start with parallel spins.", "The band gap is direct, at Γ. The conduction bands are as low at the zone-boundary point k = (0.5, 0.5, −0.5), to within 0.01 eV. Here k is in the reciprocal axes of the conventional cell."], "on_the_method": {"known_error": "On compounds with a large volume per atom in our tests, it missed measured formation enthalpies by 0.06 eV per atom and volumes by 1.7% on average. Its competing phases and elements may have used any of our builds. Put on one zero, their energies agreed within 0.13 meV per atom in nine of ten, but about one magnetic run in fifty ended in another state."}}, "run_times": {"relaxation_and_ground_state": ["The learned potential PET-OMat, first guess at the structure, which DFT may not use (8 atoms): 9 s on 4 vCPUs (AMD EPYC).", "Our DFT code, r²SCAN+rVV10 single point, 2 runs (8 atoms): 27 s (48 k-points, spin-polarised) and 27 s (200 k-points) on 4 vCPUs (Intel Xeon).", "Our DFT code, r²SCAN+rVV10 relaxation (8 atoms, 48 k-points, 5 steps): 20 s on 4 vCPUs (Intel Xeon).", "Our DFT code, r²SCAN+rVV10 single point with band energies (8 atoms, 48 k-points, bands at 114 k-points): 13 s on 16 vCPUs (Intel Xeon).", "Our DFT code, r²SCAN+rVV10 single point with band energies (8 atoms, 48 k-points, bands at 10 k-points): 15 s on 4 vCPUs (Intel Xeon).", "Together these used 10 vCPU-minutes."]}}